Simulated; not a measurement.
{"formula": "Na4CoO4", "space_group": "P-1", "property": "dielectric response", "method": {"name": "r²SCAN+U (U = 2.3 eV on Co) finite displacements for the vibrations and the Born charges, by forces and Berry phases, and HSE06 perturbation theory for the electronic permittivity, at 0 K, in its magnetic order", "program": "dft", "known_error": "In our tests of this method on magnetic insulators in which HSE06 gave a value, most of them with a U, the electronic permittivity was typically 5% from the measured one (12 crystals, whose mean errors reached 10%), and the static one typically 7% (15, many measured at room temperature, whose mean errors reached 21%)."}, "notes": ["Perturbation theory here doesn't take r²SCAN with spin, so the electronic permittivity is HSE06's, on the same structure.", "The indices and the reflectance, at normal incidence, hold well below the gap and above the vibrations, and the polarisability is by Clausius and Mossotti's relation. A single permittivity is a mean over directions, and the single index and the reflectance follow from the mean electronic permittivity. The principal indices are listed lowest first, and the birefringence is their spread.", "Tensors have x along a and y in the plane of a and b, and a Born tensor is that of the atom at its site's listed position, with a row for each direction of the field. An element's sites are numbered in the structure's order.", "The listed frequencies are harmonic, at Γ and transverse, with each degenerate set given once. Stability away from Γ wasn't calculated.", "The remaining notes are on the crystal's structure and ground state.", "In our tests on oxides, the gap in r²SCAN with a U missed measured ones by 0.5 eV on average, and was about as often too wide as too narrow.", "r²SCAN+U can choose the wrong magnetic order, or give one to a crystal that really has none."], "structure": {"cell": {"a": 5.656, "b": 5.673, "c": 8.595, "alpha": 71.4, "beta": 80.84, "gamma": 68.28}, "sites": [["Na", "2i", 0.2318, 0.4789, 0.0698], ["Na", "2i", 0.2488, 0.2382, 0.4863], ["Na", "2i", 0.244, 0.6002, 0.6802], ["Na", "2i", 0.2582, 0.0516, 0.8971], ["Co", "2i", 0.2199, 0.843, 0.2543], ["O", "2i", 0.0223, 0.1664, 0.1386], ["O", "2i", 0.0265, 0.6337, 0.3041], ["O", "2i", 0.3539, 0.8458, 0.4279], ["O", "2i", 0.4757, 0.7061, 0.1174]], "relaxed_in": "r²SCAN+U (U = 2.3 eV on Co)", "starting_structure": "a calculated one from the Open Quantum Materials Database"}, "values": {"static_permittivity": 6.84, "electronic_permittivity": 3.04, "ionic_permittivity": 3.8, "refractive_index": 1.74, "principal_refractive_indices": [1.731, 1.735, 1.764], "birefringence": 0.033, "reflectance_below_the_gap": 0.073, "electronic_polarisability_Å3_per_formula_unit": 11.7, "static_permittivity_tensor": [[7.29, -0.61, -0.01], [-0.61, 6.88, -0.03], [-0.01, -0.03, 6.35]], "electronic_permittivity_tensor": [[3.06, -0.01, 0.05], [-0.01, 3.01, 0], [0.05, 0, 3.05]], "born_charges_e": [{"site": "Na1", "mean": 1.13, "tensor": [[0.88, -0.06, 0.13], [0.06, 1.4, 0.07], [0, 0.05, 1.11]]}, {"site": "Na2", "mean": 1.06, "tensor": [[1.08, 0.09, -0.19], [0.06, 1.04, -0.07], [0.11, 0.09, 1.06]]}, {"site": "Na3", "mean": 1.1, "tensor": [[1.13, -0.14, 0.01], [-0.09, 1.2, 0.01], [-0.09, -0.13, 0.98]]}, {"site": "Na4", "mean": 0.95, "tensor": [[1.19, 0.08, 0.11], [-0.01, 0.59, -0.02], [0.01, -0.03, 1.08]]}, {"site": "Co", "mean": 2.04, "tensor": [[2.12, 0.04, 0.1], [-0.01, 1.88, -0.01], [0.08, -0.01, 2.11]]}, {"site": "O1", "mean": -1.59, "tensor": [[-1.22, 0.32, -0.37], [0.43, -2.03, 0.55], [-0.2, 0.55, -1.51]]}, {"site": "O2", "mean": -1.55, "tensor": [[-2.07, -0.68, 0.33], [-0.65, -1.44, 0.26], [0.36, 0.28, -1.16]]}, {"site": "O3", "mean": -1.58, "tensor": [[-1.59, -0.18, -0.58], [-0.21, -1.12, -0.29], [-0.72, -0.32, -2.03]]}, {"site": "O4", "mean": -1.56, "tensor": [[-1.52, 0.54, 0.45], [0.42, -1.51, -0.49], [0.46, -0.47, -1.64]]}], "infrared_active_frequencies_cm-1": [115, 138, 145, 167, 183, 198, 201, 217, 222, 237, 243, 254, 268, 272, 285, 316, 335, 347, 366, 380, 596, 604, 647, 689], "permittivity_that_each_adds": [0.54, 0.03, 0.07, 0.24, 0.05, 0.23, 0.33, 0.22, 0.05, 0.21, 0.12, 0.12, 0.16, 0.14, 0.07, 0.1, 0.21, 0.06, 0.12, 0.09, 0.22, 0.2, 0.17, 0.02], "other_optical_frequencies_cm-1": [81, 120, 130, 133, 150, 174, 180, 186, 202, 209, 221, 227, 247, 260, 266, 268, 277, 290, 336, 346, 351, 367, 380, 602, 626, 674, 694], "highest_polar_longitudinal_frequency_cm-1": 723}, "ground_state": {"method": "r²SCAN+U", "program": "dft", "energy_above_hull_meV_per_atom": 0, "magnetic_order": "antiferromagnetic"}, "notes_on_the_results": {"notes": ["Of the 3.80 that the ions add to the mean permittivity, 0.54 comes from the vibration at 115 cm⁻¹ (kinetic energy 57% Na and 43% O) and 0.33 from that at 201 cm⁻¹ (65% Na, 24% O and 11% Co). The polar vibrations' mean frequency, weighted by what each adds and taken over inverse squares, is 201 cm⁻¹.", "The lowest optical vibration's kinetic energy is 73% Na and 26% O, and the highest one's 86% O and 14% Co.", "The structure's symmetry forbids piezoelectricity.", "For comparison, the crystal was relaxed again and calculated wholly in PBEsol, with a U of 3.32 eV on Co. Its volume there is 0.7% larger. Its gap on the k-mesh is then 1.27 eV. That gives a mean electronic permittivity of 3.69 and a static one of 7.88, with the lowest vibration at 76 cm⁻¹. That relaxation, and any run in PBEsol with phonons or Berry phases, count in this record's times, but not in its values."]}, "run_times": {"this_property": ["r²SCAN+U finite-difference Γ-point phonons with their ground state (36 atoms, 45 k-points, spin-polarised): 37 min on 16 vCPUs (AMD EPYC).", "r²SCAN+U single point with Berry-phase polarisation, 55 runs (36 atoms, 60 k-points, spin-polarised): 27 to 95 s each on 16 vCPUs (AMD EPYC), summing to 54 min.", "HSE06 single point (36 atoms, 12 k-points, spin-polarised): 58 s on 16 vCPUs (AMD EPYC).", "HSE06 DFPT permittivity and Born charges with their ground state (36 atoms, 12 k-points, further k-points of its own for the field's response, spin-polarised): 9.7 min on 32 vCPUs (AMD EPYC).", "PBEsol+U single point, 2 runs (36 atoms, spin-polarised): 11 s (20 k-points) and 27 s (96 k-points) on 16 vCPUs (AMD EPYC).", "PBEsol+U relaxation (36 atoms, 20 k-points, spin-polarised, 4 steps): 13 s on 16 vCPUs (AMD EPYC).", "PBEsol+U single point with band energies, 2 runs (36 atoms, 96 k-points, spin-polarised): 31 s (bands at 17 k-points) and 72 s (bands at 113 k-points) on 16 vCPUs (AMD EPYC).", "PBEsol+U DFPT Γ-point phonons, permittivity and Born charges with their ground state (36 atoms, 60 k-points, further k-points of its own for the field's response, spin-polarised): 7.3 min on 16 vCPUs (AMD EPYC).", "Together these used 32 vCPU-hours."]}}